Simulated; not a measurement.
{"formula": "SnNbO4", "space_group": "Cm", "property": "infrared spectrum", "method": {"name": "r²SCAN, from the harmonic vibrations at Γ and the Born charges", "program": "dft", "known_error": "In our tests of r²SCAN on 200 measured infrared and Raman lines of 41 crystals, half of the frequencies were within 1.6% and nine in ten within 7%, soft ones worst, but no intensity was compared with a measurement."}, "notes": ["By symmetry, the optical modes are 22A′ + 11A″, seen in both Raman and infrared spectra.", "Only a few kinds of bond are examined in naming a mode's motion, so it may also stretch others.", "The lines are at their harmonic, transverse frequencies. Stability away from Γ wasn't calculated. Intensities are areas, averaged over directions and for a mole of the formula as it's written. A relative one has the largest as 100. Brackets give the direction of the field that is absorbed. Only the main shares of the kinetic energy are given.", "The values leave out spin–orbit coupling.", "The remaining notes are on the crystal's structure and ground state.", "The gap in r²SCAN is typically 20 to 30% too narrow, by our tests."], "caution": "Some of these results are doubtful; see the notes after them.", "structure": {"cell": {"a": 13.219, "b": 3.832, "c": 6.277, "beta": 92.77}, "sites": [["Sn", "2a", 0, 0, 0], ["Sn", "2a", 0.4258, 0, 0.5137], ["Nb", "2a", 0.1408, 0, 0.5001], ["Nb", "2a", 0.2807, 0, 0.9718], ["O", "2a", 0.1363, 0, 0.8231], ["O", "2a", 0.1887, 0, 0.2219], ["O", "2a", 0.2797, 0, 0.6095], ["O", "2a", 0.3797, 0, 0.2095], ["O", "2a", 0.4414, 0, 0.8373], ["O", "2a", 0.5977, 0, 0.4812], ["O", "2a", 0.7957, 0, 0.9326], ["O", "2a", 0.9764, 0, 0.5171]], "relaxed_in": "r²SCAN", "starting_structure": "a calculated one from the Alexandria database"}, "values": {"infrared_active_lines": 33, "strongest_line_cm-1": 497, "its_intensity_km_per_mol": 1478, "total_intensity_km_per_mol": 10228, "highest_polar_longitudinal_frequency_cm-1": 863, "lines": [{"frequency_cm-1": 74, "symmetry": "A″ (∥ b)", "relative_intensity": 7, "raman_active": true, "kinetic_energy": "Sn 57%, Nb 35%"}, {"frequency_cm-1": 90, "symmetry": "A″ (∥ b)", "relative_intensity": 9, "raman_active": true, "kinetic_energy": "Nb 67%, Sn 32%"}, {"frequency_cm-1": 105, "symmetry": "A′ (⊥ b)", "relative_intensity": 6, "raman_active": true, "kinetic_energy": "Sn 77%, Nb 16%"}, {"frequency_cm-1": 126, "symmetry": "A′ (⊥ b)", "relative_intensity": 0, "raman_active": true, "kinetic_energy": "Sn 69%, Nb 26%"}, {"frequency_cm-1": 139, "symmetry": "A″ (∥ b)", "relative_intensity": 12, "raman_active": true, "kinetic_energy": "Nb 48%, Sn 43%"}, {"frequency_cm-1": 158, "symmetry": "A′ (⊥ b)", "relative_intensity": 24, "raman_active": true, "kinetic_energy": "O 53%, Nb 26%, Sn 21%"}, {"frequency_cm-1": 180, "symmetry": "A″ (∥ b)", "relative_intensity": 0, "raman_active": true, "kinetic_energy": "O 96%"}, {"frequency_cm-1": 184, "symmetry": "A′ (⊥ b)", "relative_intensity": 2, "raman_active": true, "kinetic_energy": "O 46%, Sn 31%, Nb 23%"}, {"frequency_cm-1": 188, "symmetry": "A″ (∥ b)", "relative_intensity": 64, "raman_active": true, "kinetic_energy": "O 88%"}, {"frequency_cm-1": 189, "symmetry": "A′ (⊥ b)", "relative_intensity": 87, "raman_active": true, "kinetic_energy": "O 65%, Nb 29%"}, {"frequency_cm-1": 224, "symmetry": "A″ (∥ b)", "relative_intensity": 48, "raman_active": true, "kinetic_energy": "O 87%"}, {"frequency_cm-1": 227, "symmetry": "A′ (⊥ b)", "relative_intensity": 3, "raman_active": true, "kinetic_energy": "O 76%, Sn 21%"}, {"frequency_cm-1": 245, "symmetry": "A′ (⊥ b)", "relative_intensity": 25, "raman_active": true, "kinetic_energy": "Nb 41%, O 38%, Sn 22%"}, {"frequency_cm-1": 247, "symmetry": "A″ (∥ b)", "relative_intensity": 2, "raman_active": true, "kinetic_energy": "O 98%"}, {"frequency_cm-1": 267, "symmetry": "A′ (⊥ b)", "relative_intensity": 23, "raman_active": true, "kinetic_energy": "O 65%, Nb 19%, Sn 17%"}, {"frequency_cm-1": 282, "symmetry": "A′ (⊥ b)", "relative_intensity": 14, "raman_active": true, "kinetic_energy": "O 83%, Nb 16%"}, {"frequency_cm-1": 304, "symmetry": "A′ (⊥ b)", "relative_intensity": 23, "raman_active": true, "kinetic_energy": "O 45%, Nb 35%, Sn 20%"}, {"frequency_cm-1": 318, "symmetry": "A′ (⊥ b)", "relative_intensity": 12, "raman_active": true, "kinetic_energy": "O 89%"}, {"frequency_cm-1": 318, "symmetry": "A″ (∥ b)", "relative_intensity": 32, "raman_active": true, "kinetic_energy": "O 98%", "motion": "stretches Sn–O"}, {"frequency_cm-1": 368, "symmetry": "A′ (⊥ b)", "relative_intensity": 3, "raman_active": true, "kinetic_energy": "O 83%"}, {"frequency_cm-1": 371, "symmetry": "A′ (⊥ b)", "relative_intensity": 31, "raman_active": true, "kinetic_energy": "O 60%, Nb 36%"}, {"frequency_cm-1": 405, "symmetry": "A′ (⊥ b)", "relative_intensity": 20, "raman_active": true, "kinetic_energy": "O 77%, Nb 21%", "motion": "stretches Nb–O"}, {"frequency_cm-1": 423, "symmetry": "A′ (⊥ b)", "relative_intensity": 6, "raman_active": true, "kinetic_energy": "O 91%", "motion": "stretches Nb–O"}, {"frequency_cm-1": 464, "symmetry": "A″ (∥ b)", "relative_intensity": 12, "raman_active": true, "kinetic_energy": "O 99%", "motion": "stretches Nb–O"}, {"frequency_cm-1": 467, "symmetry": "A′ (⊥ b)", "relative_intensity": 9, "raman_active": true, "kinetic_energy": "O 96%", "motion": "stretches Nb–O and Sn–O"}, {"frequency_cm-1": 493, "symmetry": "A′ (⊥ b)", "relative_intensity": 22, "raman_active": true, "kinetic_energy": "O 94%"}, {"frequency_cm-1": 497, "symmetry": "A″ (∥ b)", "relative_intensity": 100, "raman_active": true, "kinetic_energy": "O 96%", "motion": "stretches Nb–O"}, {"frequency_cm-1": 551, "symmetry": "A′ (⊥ b)", "relative_intensity": 26, "raman_active": true, "kinetic_energy": "O 93%", "motion": "stretches Sn–O and Nb–O"}, {"frequency_cm-1": 618, "symmetry": "A′ (⊥ b)", "relative_intensity": 17, "raman_active": true, "kinetic_energy": "O 98%", "motion": "stretches Sn–O"}, {"frequency_cm-1": 659, "symmetry": "A′ (⊥ b)", "relative_intensity": 2, "raman_active": true, "kinetic_energy": "O 95%", "motion": "stretches Nb–O and Sn–O"}, {"frequency_cm-1": 728, "symmetry": "A″ (∥ b)", "relative_intensity": 1, "raman_active": true, "kinetic_energy": "O 96%", "motion": "stretches Sn–O"}, {"frequency_cm-1": 788, "symmetry": "A′ (⊥ b)", "relative_intensity": 28, "raman_active": true, "kinetic_energy": "O 98%", "motion": "stretches Sn–O and Nb–O"}, {"frequency_cm-1": 815, "symmetry": "A′ (⊥ b)", "relative_intensity": 23, "raman_active": true, "kinetic_energy": "O 97%", "motion": "stretches Nb–O"}]}, "ground_state": {"method": "r²SCAN", "program": "dft", "energy_above_hull_meV_per_atom": 103, "magnetic_order": "none"}, "notes_on_the_results": {"notes": ["The second strongest line, at 189 cm⁻¹, is 87% as strong as the strongest, so a small error could make them change places.", "The Born charges, as means over directions and each element's atoms, are 4.00 for Sn, 7.36 for Nb and −2.84 for O. A line's dipole needn't follow from the mean Born charges, since their principal values run from 2.31 to 5.07 for Sn, from 6.01 to 9.37 for Nb and from −7.63 to −0.89 for O."]}, "run_times": {"this_property": ["r²SCAN DFPT Γ-point phonons, permittivity and Born charges with their ground state (12 atoms, 120 k-points, further k-points of its own for the field's response): 4.9 min on 4 vCPUs (Intel Xeon Platinum 8375C)."]}}